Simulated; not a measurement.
{"formula": "InCrF3", "space_group": "P-1", "property": "orbital make-up of the electronic states", "method": {"name": "r²SCAN+U+rVV10 (U = 1 eV on Cr), with Löwdin's projections of the states", "program": "our DFT code", "known_error": "In our tests on eleven compounds of Cr to Ni, VASP's U, which acts on other orbitals than our DFT code's, gave the d states 1 to 9 points more of the valence edge, in one made the lowest empty state another band's, and moved the d states' centre up by up to 0.4 eV and the anion's p down by up to 0.6 in the five where those were compared, while another choice of orbitals often changes a share by 10 to 60% of itself."}, "notes": ["Our DFT code projects the states on free atoms' orbitals, made orthogonal by Löwdin's method, and our own script averages over energy, so counts and shares are approximate.", "A shell's centre is the mean energy of the middle 80% of its filled states, over all its element's atoms, and its marks are the means around their 10% and 90% points. Its count includes its share of the bonds, so a formally empty shell has one too.", "What a shell has below the lowest energy that is counted, as in the 2s bands of N, O and F, is left out, so its count can be short.", "Energies are from the valence-band top, and states are counted down to −12 eV, or −17 for In 5s. A shell may have gaps between its marks, so its centre is a mean and needn't be a level. Weight in a distant band can pull a mark far out, and the centre too.", "The U lowers the filled states of the shell that it acts on and raises the empty ones, so these figures depend on its size.", "The shares of the highest filled and the lowest empty state are means over any states that are degenerate with them. Those within 0.3 eV can differ, since a flatter band nearby can outweigh that state.", "The rest of the states lies in shells that aren't named, such as most elements' outer s, or in no orbital, as between the atoms. Most metals' empty p shells aren't projected on, so their neighbours' counts and shares take in part of that weight.", "These states are calculated without spin–orbit coupling, which would split In 5p.", "The remaining notes are on the crystal's structure and ground state.", "In our tests on five chlorides and bromides, the gap in r²SCAN with a U was up to 1.5 eV too narrow. We have tested no fluoride, whose gap may be several eV too narrow.", "r²SCAN+U+rVV10 can choose the wrong magnetic order, or give one to a crystal that really has none."], "caution": "The crystal's structure or ground state is in some doubt; see the notes after the results.", "values": {"filled_shells": {"In 5s": {"electrons_per_atom": 1.4, "centre_eV": -3.49, "lower_mark_eV": -7.4, "upper_mark_eV": -0.7}, "In 5p": {"electrons_per_atom": 0.9, "centre_eV": -3.33, "lower_mark_eV": -7.0, "upper_mark_eV": -0.4}, "Cr 3d": {"electrons_per_atom": 4.2, "centre_eV": -2.46, "lower_mark_eV": -6.8, "upper_mark_eV": -0.9}, "F 2p": {"electrons_per_atom": 5.6, "centre_eV": -5.93, "lower_mark_eV": -7.3, "upper_mark_eV": -4.2}}, "shares_within_0.3_eV_of_the_valence_band_top_percent": {"Cr 3d": 36, "In 5s": 25, "In 5p": 22, "F 2p": 11, "the rest": 5}, "shares_within_0.3_eV_of_the_conduction_band_bottom_percent": {"In 5p": 50, "Cr 3d": 26, "In 5s": 8, "F 2p": 8, "the rest": 7}, "shares_of_the_highest_filled_state_percent": {"In 5s": 32, "Cr 3d": 30, "In 5p": 21, "F 2p": 12, "the rest": 5}, "shares_of_the_lowest_empty_state_percent": {"In 5p": 48, "Cr 3d": 29, "F 2p": 7, "In 5s": 7, "the rest": 9}}, "structure": {"cell": {"a": 4.99, "b": 5.039, "c": 6.471, "alpha": 74.56, "beta": 85.32, "gamma": 80.86}, "sites": [["In", "2i", 0.1441, 0.2392, 0.3847], ["Cr", "2i", 0.4194, 0.7139, 0.1267], ["F", "2i", 0.2324, 0.0919, 0.0508], ["F", "2i", 0.3451, 0.6442, 0.8508], ["F", "2i", 0.497, 0.8015, 0.3855]], "relaxed_in": "r²SCAN+U+rVV10 (U = 1 eV on Cr)", "starting_structure": "a calculated one from the Alexandria database"}, "ground_state": {"method": "r²SCAN+U+rVV10", "program": "our DFT code", "energy_above_hull_meV_per_atom": 154, "magnetic_order": "antiferromagnetic"}, "notes_on_the_results": {"notes": ["The remaining notes are on the crystal's structure and ground state.", "The crystal's relaxation began in space group C2/m with 10 atoms in the primitive cell, and didn't keep that symmetry.", "The pattern of the opposed spins is in doubt, since the order that was lowest in rougher runs seems to lack a change of structure by which the ground state gained.", "Against the structure on which the magnetic orders were first compared, the lowest one's relaxation strains the crystal by up to 21.1% and shifts atoms by up to 0.75 Å."]}, "run_times": {"this_property": ["Our DFT code, r²SCAN+U+rVV10 single point with density of states (20 atoms, 60 k-points, 648-point k-mesh for the density of states, spin-polarised): 12 min on 16 vCPUs (AMD EPYC)."]}}